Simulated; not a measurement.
{"formula": "Au4Sn3", "space_group": "I-43d", "property": "Mössbauer parameters", "of": {"nucleus": "119Sn"}, "method": {"name": "r²SCAN", "program": "dft", "known_error": "In our tests its isomer shifts missed 27 measured ones by 0.12 mm/s on average, and its splittings were typically a quarter off, and too large for tin(II)."}, "notes": ["The parameters are for atoms at rest. Velocities are for the γ ray of 23.87 keV. The splitting has the sign of eQVzz, for the excited level's tabulated quadrupole moment Q of −132 mb (Stone, IAEA, INDC(NDS)-0833, 2021).", "The isomer shift is against CaSnO₃ or SnO₂, from the density at the nucleus by a straight line that is fitted to the measured shifts of 27 sites. How well it ranks similar crystals hasn't been tested.", "Spin–orbit coupling is left out, which can move the gradients at and beside Au and Sn. In our tests it moved some heavy elements' by next to nothing, and Bi's in Bi₂Se₃ by over half."], "structure": {"cell": {"a": 8.435}, "sites": [["Au", "16c", 0.0853, 0.0853, 0.0853], ["Sn", "12a", 0.375, 0, 0.25]], "relaxed_in": "r²SCAN", "starting_structure": "a calculated one from the Alexandria database"}, "values": {"sites": {"Sn": {"isomer_shift_mm_per_s": 2.44, "quadrupole_splitting_mm_per_s": -0.08, "Vzz_1e21_V_per_m2": 0.97, "asymmetry": 0, "Vzz_axis": "along ⟨100⟩"}}}, "ground_state": {"method": "r²SCAN", "program": "dft", "energy_above_hull_meV_per_atom": 83, "magnetic_order": "none"}, "notes_on_the_results": {"notes": ["At Sn, a coarser mesh of k-points changes the quadrupole splitting by 0.01 mm/s.", "By Löwdin's projections, Sn's valence shell holds 1.73 s and 2.66 p electrons, of which the p orbital along the axis of Vzz holds 0.88 electrons, and the two across it 0.89 each on average. These counts move charge from anions to cations, so they compare only between sites with like neighbours, and to about 0.03 electron. In our tests an imbalance of under 0.2 electron followed the gradient poorly. In a few test crystals an s electron was worth about +3.6 mm/s of shift, and a p electron −0.4."]}, "run_times": {"this_property": ["r²SCAN single point with electric field gradients, 2 runs (14 atoms): 38 s (7×7×7 k-mesh) and 68 s (9×9×9 k-mesh) on 4 vCPUs (Intel Xeon).", "r²SCAN single point (14 atoms, 7×7×7 k-mesh): 60 s on 4 vCPUs (Intel Xeon).", "Together these used 11 vCPU-minutes."]}}